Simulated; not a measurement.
{"formula": "Y8CSe3S4", "space_group": "R-3m", "property": "Bader charges", "method": {"name": "r²SCAN, with Bader's analysis of the density", "program": "our DFT code", "known_error": "In our tests on over 100 crystals, our DFT code's and VASP's mean charges of an element differed by 0.01 e in the median, and by about 0.3 e at most, in perchlorates, where our DFT code's match a calculation with all the electrons."}, "notes": ["Sites are numbered by element in the order of the structure's list, and are given only where an element's atoms differ by 0.05 e or more.", "A Bader charge is not an oxidation state: in a salt it's usually smaller, and in an alloy it also counts how the atoms share the space.", "Our own script averages the atoms' charges, and gives any maximum of the density on a bond between two like atoms of a non-metal or metalloid to those atoms.", "Electrons between the atoms, as in an electride, count as an atom's unless the density has a maximum there."], "structure": {"cell": {"a": 7.93, "c": 19.172}, "sites": [["Y", "6c", 0, 0, 0.2431], ["Y", "18h", 0.149, 0.851, 0.0795], ["C", "3a", 0, 0, 0], ["Se", "9e", 0.5, 0, 0], ["S", "3b", 0, 0, 0.5], ["S", "9d", 0.5, 0, 0.5]], "relaxed_in": "r²SCAN", "starting_structure": "a calculated one from the Alexandria database"}, "values": {"mean_charges_e": {"Y": 1.74, "C": -2.47, "Se": -1.57, "S": -1.68}, "charges_of_unlike_sites_e": {"S1": -1.52, "S2": -1.74}, "mean_basin_volumes_Å3": {"Y": 15.4, "C": 22.4, "Se": 30.2, "S": 27.9}}, "ground_state": {"method": "r²SCAN", "program": "our DFT code", "energy_above_hull_meV_per_atom": 26, "magnetic_order": "none"}, "run_times": {"this_property": ["Our DFT code, r²SCAN single point with Bader charges (16 atoms, 9×9×9 k-mesh): 24 s on 16 vCPUs (AMD EPYC)."]}}